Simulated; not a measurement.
{"formula": "TbIr2B2", "space_group": "Fddd", "property": "shifts of the vibrations at Γ with pressure", "method": {"name": "harmonic modes at Γ, from force constants by perturbation theory in r²SCAN, in cells with 2% less and more volume, with the shape and atoms relaxed", "program": "Our DFT code, with our own scripts for the modes and their slopes", "known_error": "In our only test on a metal, Sb, the slope was nearly twice the measured one, while in 14 insulators without moments, half of 62 measured slopes, all under 10 cm⁻¹ per GPa, were met within 0.4."}, "notes": ["A Grüneisen parameter is −d ln ν/d ln V, and a slope is that times the frequency over the bulk modulus, both at zero pressure and 0 K.", "In our tests, two codes' Grüneisen parameters differed by up to 0.15 for lines above 170 cm⁻¹, and mostly by up to 0.4 for those from 90 to 150, and none under 90 was compared. For a line near 90 cm⁻¹ that pressure softens fast, they were −5.9 and −4.4.", "In our tests on 20 non-magnetic metals in r²SCAN, 1.5 times the k-points along each axis changed the highest line's Grüneisen parameter by 3% or less in 18, and by 10 and 14% in the other two.", "The k-points can move a metal's low modes far: in our tests a denser mesh raised one by half in one metal, and made a large imaginary one real in another.", "Wavevectors q are in the reciprocal axes of the conventional cell. After ≡ comes the shortest equivalent one.", "Our tests of these vibrations against measurement had no crystal with a partly filled 4f shell in the core.", "The values leave out spin–orbit coupling.", "The remaining notes are on the crystal's structure and ground state.", "Tb is calculated as trivalent, with its 4f electrons held in the core, so their moment and levels are left out. Its PAW file is pslibrary's, regenerated with an added f projector that was set by agreement with VASP.", "The ground state's values with spin–orbit coupling are our DFT code's without it, plus the changes that VASP finds in r²SCAN, since our DFT code can't add it with our PAW files that hold 4f electrons in the core."], "caution": "Some of these results are doubtful; see the notes after them.", "values": {"highest_mode_slope_cm-1_per_GPa": 6.1, "highest_mode_gruneisen_parameter": 1.53, "least_gruneisen_parameter_of_modes_from_50_cm-1": 0.06, "modes": [{"frequency_cm-1": 63, "symmetry": "B1u", "allowed_in": "infrared", "gruneisen_parameter": 3.6, "slope_cm-1_per_GPa": 1.1, "kinetic_energy_and_motion": "Tb 71%, Ir 28%"}, {"frequency_cm-1": 83, "symmetry": "B1g", "allowed_in": "Raman", "gruneisen_parameter": 1.4, "slope_cm-1_per_GPa": 0.6, "kinetic_energy_and_motion": "Tb 91%"}, {"frequency_cm-1": 85, "symmetry": "B2u", "allowed_in": "infrared", "gruneisen_parameter": 2.9, "slope_cm-1_per_GPa": 1.2, "kinetic_energy_and_motion": "Tb 69%, Ir 30%"}, {"frequency_cm-1": 94, "symmetry": "B3g", "allowed_in": "Raman", "gruneisen_parameter": 2.3, "slope_cm-1_per_GPa": 1.0, "kinetic_energy_and_motion": "Tb 93%"}, {"frequency_cm-1": 96, "symmetry": "B3u", "allowed_in": "infrared", "gruneisen_parameter": 2.5, "slope_cm-1_per_GPa": 1.1, "kinetic_energy_and_motion": "Ir 52%, Tb 46%"}, {"frequency_cm-1": 107, "symmetry": "B2g", "allowed_in": "Raman", "gruneisen_parameter": 1.8, "slope_cm-1_per_GPa": 0.9, "kinetic_energy_and_motion": "Tb 97%"}, {"frequency_cm-1": 111, "symmetry": "B3g", "allowed_in": "Raman", "gruneisen_parameter": 1.2, "slope_cm-1_per_GPa": 0.6, "kinetic_energy_and_motion": "Ir 94%"}, {"frequency_cm-1": 120, "symmetry": "B1g", "allowed_in": "Raman", "gruneisen_parameter": 0.7, "slope_cm-1_per_GPa": 0.4, "kinetic_energy_and_motion": "Ir 90%"}, {"frequency_cm-1": 136, "symmetry": "B2g", "allowed_in": "Raman", "gruneisen_parameter": 0.7, "slope_cm-1_per_GPa": 0.4, "kinetic_energy_and_motion": "Ir 97%"}, {"frequency_cm-1": 137, "symmetry": "B3u", "allowed_in": "infrared", "gruneisen_parameter": 2.1, "slope_cm-1_per_GPa": 1.4, "kinetic_energy_and_motion": "Ir 74%, Tb 26%"}, {"frequency_cm-1": 166, "symmetry": "B2u", "allowed_in": "infrared", "gruneisen_parameter": 1.4, "slope_cm-1_per_GPa": 1.1, "kinetic_energy_and_motion": "Ir 97%"}, {"frequency_cm-1": 183, "symmetry": "Ag", "allowed_in": "Raman", "gruneisen_parameter": 1.74, "slope_cm-1_per_GPa": 1.5, "kinetic_energy_and_motion": "Ir 99%"}, {"frequency_cm-1": 202, "symmetry": "B3g", "allowed_in": "Raman", "gruneisen_parameter": 1.67, "slope_cm-1_per_GPa": 1.6, "kinetic_energy_and_motion": "Ir 95%"}, {"frequency_cm-1": 204, "symmetry": "Au", "allowed_in": "neither Raman nor infrared", "gruneisen_parameter": 1.91, "slope_cm-1_per_GPa": 1.9, "kinetic_energy_and_motion": "Ir 99%"}, {"frequency_cm-1": 231, "symmetry": "B2g", "allowed_in": "Raman", "gruneisen_parameter": 1.95, "slope_cm-1_per_GPa": 2.2, "kinetic_energy_and_motion": "Ir 99%"}, {"frequency_cm-1": 289, "symmetry": "B1g", "allowed_in": "Raman", "gruneisen_parameter": 0.06, "slope_cm-1_per_GPa": 0.1, "kinetic_energy_and_motion": "B 98%"}, {"frequency_cm-1": 290, "symmetry": "B3g", "allowed_in": "Raman", "gruneisen_parameter": 0.44, "slope_cm-1_per_GPa": 0.6, "kinetic_energy_and_motion": "B 98%"}, {"frequency_cm-1": 334, "symmetry": "B3u", "allowed_in": "infrared", "gruneisen_parameter": 0.51, "slope_cm-1_per_GPa": 0.8, "kinetic_energy_and_motion": "B 96%"}, {"frequency_cm-1": 377, "symmetry": "B1u", "allowed_in": "infrared", "gruneisen_parameter": 0.48, "slope_cm-1_per_GPa": 0.9, "kinetic_energy_and_motion": "B 98%"}, {"frequency_cm-1": 475, "symmetry": "B2g", "allowed_in": "Raman", "gruneisen_parameter": 1.6, "slope_cm-1_per_GPa": 3.6, "kinetic_energy_and_motion": "B 98%; stretches Ir–B"}, {"frequency_cm-1": 489, "symmetry": "B2u", "allowed_in": "infrared", "gruneisen_parameter": 1.5, "slope_cm-1_per_GPa": 3.5, "kinetic_energy_and_motion": "B 96%; stretches Ir–B"}, {"frequency_cm-1": 532, "symmetry": "Au", "allowed_in": "neither Raman nor infrared", "gruneisen_parameter": 1.27, "slope_cm-1_per_GPa": 3.2, "kinetic_energy_and_motion": "B 99%; stretches Ir–B"}, {"frequency_cm-1": 534, "symmetry": "Ag", "allowed_in": "Raman", "gruneisen_parameter": 1.4, "slope_cm-1_per_GPa": 3.6, "kinetic_energy_and_motion": "B 99%; stretches Ir–B"}, {"frequency_cm-1": 703, "symmetry": "B1u", "allowed_in": "infrared", "gruneisen_parameter": 2.04, "slope_cm-1_per_GPa": 6.9, "kinetic_energy_and_motion": "B 97%; stretches Ir–B"}, {"frequency_cm-1": 734, "symmetry": "B3u", "allowed_in": "infrared", "gruneisen_parameter": 1.9, "slope_cm-1_per_GPa": 6.7, "kinetic_energy_and_motion": "B 98%; stretches Ir–B"}, {"frequency_cm-1": 745, "symmetry": "B3g", "allowed_in": "Raman", "gruneisen_parameter": 1.84, "slope_cm-1_per_GPa": 6.6, "kinetic_energy_and_motion": "B 97%; stretches Ir–B"}, {"frequency_cm-1": 836, "symmetry": "B1g", "allowed_in": "Raman", "gruneisen_parameter": 1.53, "slope_cm-1_per_GPa": 6.1, "kinetic_energy_and_motion": "B 100%; stretches Ir–B"}], "bulk_modulus_GPa": 209, "percent_change_of_axes_for_1_percent_of_volume": {"a": 0.53, "b": 0.25, "c": 0.21}}, "structure": {"origin_choice": 2, "cell": {"a": 5.824, "b": 9.281, "c": 10.784}, "sites": [["Tb", "8a", 0.125, 0.125, 0.125], ["Ir", "16g", 0.125, 0.125, 0.4971], ["B", "16f", 0.125, 0.4444, 0.125]], "relaxed_in": "r²SCAN", "starting_structure": "a calculated one from the Materials Project"}, "ground_state": {"method": "r²SCAN", "program": "our DFT code", "energy_above_hull_meV_per_atom": 0, "magnetic_order_without_4f_moments": "none"}, "notes_on_the_results": {"notes": ["If it's really a metal, free electrons largely hide the infrared lines.", "Its harmonic spectrum, by frozen waves, has a mode of 10i cm⁻¹ at the zone-boundary point q = (1, 0, 0) ≡ (0, 1, 1), so the crystal may distort at 0 K, and all of this is for the undistorted structure."]}, "run_times": {"this_property": ["Our DFT code, r²SCAN relaxation in a fixed cell, 8 runs (10 atoms, 9×9×9 k-mesh): from 14 s (4 steps) to 28 s (1 step) on 16 vCPUs, summing to 2.9 min.", "Our DFT code, r²SCAN DFPT Γ-point phonons with their ground state, 3 runs (10 atoms, 9×9×9 k-mesh): 12 to 20 min each on 16 vCPUs (Intel Xeon), summing to 47 min.", "Together these used 13 vCPU-hours."]}}